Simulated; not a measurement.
{"material": "amorphous SiO₂/largely crystalline HfO₂ with an oxide layer of 50% La and 50% Na", "family": "dipole layers between amorphous silica and largely crystalline hafnia", "design": {"dopant": "Na", "codopant": "La", "share": 50}, "added_cations_1e14_per_cm2": {"La": 3.63, "Na": 3.63}, "method": "Learned potentials made this structure. NEP89 quenched the two films, and PET-MAD relaxed them, and then, with every mass set to 25 u, melted the middle of the stack at 5000 K, held it at 3200 K for 4.5 ps, cooled it to 1400 K in 9 ps and then to 100 K, and relaxed it. r²SCAN at 500 eV (PAW, Γ point, dipole correction) then relaxed it for up to 12 steps, towards 0.12 eV/Å. Atoms tagged 0 stayed where the potentials put them, and those tagged 2 moved as one body. The undoped stacks' and crystalline oxides' values were calculated beforehand in the DFT code, with the same PAW files. A threshold shift is the vacuum step of a blank, which is the same stack with a layer of HfO₂, less this stack's.", "check_against_measurements": "This method missed its check: for six elements, differences between mean shifts were 0.32 V off, where 0.25 was allowed and predicting no change gives 0.44. That supports a large change's direction, and not its size. The other quantities are unchecked. No measured shift was compared for Na.", "limits": "There is no silicon channel, gate metal or fixed charge, and the layer was put at the interface by hand. The potentials have no explicit long-range electrostatics. PET-MAD's energies favour large dipoles more than r²SCAN's do, so it probably exaggerates differences between layers. The slab's free faces can set its gap. The melt's height is fixed by an assumed volume for each oxide, which the added thickness mostly repeats.", "note": "This is one small glass. Its step scatters from glass to glass by 0.6 to 1.2 V, depending on the layer, so only the mean of many is a prediction. A state's shares are as the DFT code divides it among the atoms, and another division would give other shares.", "zero_of_the_shifts": "The blank only adds HfO₂ to HfO₂, which should shift nothing, yet its vacuum step lies 0.26 ± 0.05 V from that of the stack with no layer, for an unknown cause. So the zero of these shifts is unsure by about that much, and those from the blank were mostly more negative than the measured ones.", "threshold_shift_of_all_cells_V": {"mean": -1.167, "standard_error": 0.083, "cells": 125, "mean_from_the_stack_with_no_layer": -0.897}, "r2SCAN": {"vacuum_step_hafnia_less_silica_eV": 0.056, "slab_gap_eV": 4.089, "highest_filled_state_shares": {"Si": 0.0, "O": 0.95, "Hf": 0.04, "Na": 0.0, "La": 0.01}, "lowest_empty_state_shares": {"Si": 0.18, "O": 0.61, "Hf": 0.12, "Na": 0.06, "La": 0.03}, "threshold_shift_V": -1.584, "largest_force_left_eV_per_angstrom": 0.223, "dopants": {"La": {"effective_coordination_number": 5.77, "oxygen_bond_angstrom": 2.45, "share_of_its_oxygens_on_Si": 0.43, "share_of_its_oxygens_on_Hf": 0.62}, "Na": {"effective_coordination_number": 4.32, "oxygen_bond_angstrom": 2.375, "share_of_its_oxygens_on_Si": 0.76, "share_of_its_oxygens_on_Hf": 0.24}}, "Si_O_Si_bridges": 43, "oxygens_on_one_Si": 10, "O_O_bonds": 0}, "structure_from_the_learned_potentials": {"cell_angstrom": [10.5, 10.5, 29.0], "elements": "Si O O O O O O O O O Si O Si O O Si Si Si O O O O Si O O O O O Si O O Si O O O Si Si O O O O O O O O Si O Si O O Si Si Si O Si Si Si Si O O Si O O Si O O O Si O O Si O O O Hf Hf Hf O O Hf Hf O O O O Hf O O O Hf O O Hf O O O Hf O O Hf Hf Hf O Hf O O O O Hf O Hf O O O Hf Hf O O O O Hf O Hf O Hf O O O O Hf O O O O O O O Hf O O O O Hf Hf Na Na La O La O O O O La Na O O O Na La", "tags": "1011111110001011000010010010010011111100010010001011111110001100110001112112111111112222111212121212212112212222211121222121221212221121112112221111111111111111", "positions_angstrom": [[1.299, 4.524, 12.33], [1.604, 3.578, 8.699], [9.148, 1.665, 9.559], [1.171, 1.768, 10.624], [7.586, 5.832, 12.155], [7.926, 9.922, 10.11], [6.487, 6.597, 14.993], [6.04, 4.678, 10.291], [5.267, 10.311, 10.733], [5.848, 6.997, 9.062], [1.526, 3.075, 7.166], [8.261, 9.441, 5.435], [9.123, 2.902, 12.539], [1.726, 1.472, 7.101], [7.005, 0.097, 12.662], [0.536, 7.561, 11.623], [8.939, 3.014, 6.081], [4.393, 4.19, 7.108], [9.164, 0.213, 7.558], [5.529, 4.785, 6.05], [2.018, 7.455, 14.624], [5.599, 0.946, 6.264], [9.341, 0.075, 5.94], [9.455, 7.634, 11.891], [7.541, 5.536, 7.619], [2.897, 3.779, 6.502], [7.984, 8.486, 16.724], [0.413, 10.182, 5.678], [8.28, 0.438, 8.878], [1.086, 8.724, 12.61], [4.138, 5.215, 8.341], [7.196, 8.347, 6.067], [2.357, 3.923, 11.15], [6.809, 8.207, 11.593], [0.076, 10.097, 10.173], [10.214, 1.111, 10.616], [1.36, 9.336, 9.538], [10.316, 3.893, 12.03], [1.435, 9.415, 7.918], [3.192, 10.084, 6.03], [8.231, 4.339, 5.378], [9.666, 1.382, 12.114], [5.116, 2.912, 7.804], [6.744, 0.899, 8.593], [8.38, 6.806, 9.804], [7.1, 5.345, 6.06], [7.702, 2.66, 7.105], [7.386, 6.855, 8.563], [2.737, 9.87, 10.176], [7.171, 6.848, 5.379], [2.266, 2.765, 10.019], [4.964, 5.795, 9.724], [0.89, 8.542, 14.261], [7.706, 3.273, 11.869], [4.076, 0.184, 9.726], [8.026, 7.145, 11.352], [6.751, 9.852, 11.298], [1.708, 10.411, 6.662], [7.702, 8.119, 7.596], [9.097, 1.572, 5.289], [6.622, 4.515, 11.833], [5.457, 4.555, 12.886], [4.488, 10.1, 8.259], [6.295, 1.896, 7.402], [1.057, 7.827, 10.075], [1.172, 9.958, 14.972], [5.653, 8.899, 6.085], [4.717, 10.113, 6.65], [10.487, 3.394, 6.592], [3.566, 1.789, 9.76], [8.93, 2.347, 15.637], [3.994, 6.371, 10.824], [4.826, 5.897, 23.71], [1.157, 6.005, 20.078], [1.358, 2.471, 17.651], [6.265, 9.4, 22.184], [4.88, 2.345, 17.107], [3.908, 9.491, 19.526], [3.959, 1.457, 18.765], [2.399, 0.369, 19.611], [7.632, 7.736, 18.691], [7.531, 5.993, 17.276], [8.572, 3.651, 19.1], [9.834, 5.675, 15.867], [2.385, 5.899, 23.659], [1.015, 2.4, 22.179], [10.077, 9.399, 23.71], [5.15, 0.65, 21.893], [4.087, 5.58, 15.37], [2.546, 4.787, 19.55], [3.909, 5.794, 20.501], [10.399, 7.65, 21.896], [5.612, 0.388, 19.384], [5.151, 7.648, 21.897], [6.095, 0.69, 17.548], [10.401, 4.15, 21.894], [4.57, 7.434, 19.648], [2.385, 2.4, 23.652], [8.397, 0.83, 15.624], [8.931, 4.148, 23.288], [6.268, 2.399, 22.189], [9.264, 4.804, 17.63], [10.077, 5.899, 23.71], [0.25, 7.741, 19.279], [0.93, 7.878, 17.493], [5.15, 4.148, 21.896], [2.426, 0.647, 21.697], [10.436, 2.188, 16.305], [1.016, 5.9, 22.184], [2.385, 9.403, 23.657], [3.678, 4.147, 23.285], [7.636, 2.402, 23.666], [7.678, 4.145, 21.703], [9.196, 6.422, 18.999], [6.835, 4.12, 19.586], [8.357, 6.974, 15.507], [7.678, 0.655, 21.704], [8.167, 3.448, 16.491], [7.677, 7.649, 21.702], [4.826, 9.398, 23.708], [3.679, 0.648, 23.282], [0.806, 4.44, 17.937], [6.265, 5.898, 22.186], [9.177, 9.0, 18.946], [3.68, 7.648, 23.286], [7.635, 9.403, 23.657], [4.727, 8.841, 14.466], [2.428, 4.151, 21.698], [3.462, 6.034, 18.08], [8.93, 7.649, 23.286], [10.079, 2.398, 23.708], [10.399, 0.649, 21.892], [6.169, 2.295, 20.057], [5.539, 7.63, 17.863], [4.826, 2.397, 23.711], [2.991, 3.157, 16.865], [1.876, 4.3, 13.779], [5.445, 5.941, 16.749], [7.636, 5.9, 23.659], [1.668, 2.502, 19.711], [6.405, 6.149, 19.924], [2.428, 7.649, 21.702], [1.015, 9.399, 22.182], [8.931, 0.649, 23.287], [1.246, 0.791, 13.232], [3.045, 9.094, 16.089], [1.835, 5.67, 16.021], [9.086, 2.91, 14.122], [4.567, 6.886, 13.388], [4.96, 1.816, 15.27], [1.452, 0.462, 17.854], [5.654, 4.107, 17.804], [1.146, 6.101, 11.911], [9.988, 9.916, 16.748], [2.124, 5.852, 9.595], [9.83, 8.186, 14.666], [1.142, 9.391, 20.111], [6.367, 9.064, 19.938], [4.01, 3.503, 14.101], [6.262, 10.407, 14.855]]}, "structure_after_r2SCAN": {"cell_angstrom": [10.5, 10.5, 29.0], "elements": "Si O O O O O O O O O Si O Si O O Si Si Si O O O O Si O O O O O Si O O Si O O O Si Si O O O O O O O O Si O Si O O Si Si Si O Si Si Si Si O O Si O O Si O O O Si O O Si O O O Hf Hf Hf O O Hf Hf O O O O Hf O O O Hf O O Hf O O O Hf O O Hf Hf Hf O Hf O O O O Hf O Hf O O O Hf Hf O O O O Hf O Hf O Hf O O O O Hf O O O O O O O Hf O O O O Hf Hf Na Na La O La O O O O La Na O O O Na La", "tags": "1011111110001011000010010010010011111100010010001011111110001100110001112112111111112222111212121212212112212222211121222121221212221121112112221111111111111111", "positions_angstrom": [[1.345, 4.39, 12.309], [1.604, 3.578, 8.699], [9.166, 1.601, 9.601], [1.185, 1.68, 10.477], [7.645, 5.756, 12.09], [7.915, 9.857, 10.048], [6.712, 6.463, 14.922], [6.1, 4.642, 10.229], [5.284, 10.224, 10.732], [5.848, 6.997, 9.062], [1.526, 3.075, 7.166], [8.261, 9.441, 5.435], [9.183, 2.808, 12.489], [1.726, 1.472, 7.101], [7.075, 0.084, 12.6], [0.618, 7.438, 11.587], [8.939, 3.014, 6.081], [4.393, 4.19, 7.108], [9.164, 0.213, 7.558], [5.529, 4.785, 6.05], [2.273, 7.445, 14.537], [5.599, 0.946, 6.264], [9.341, 0.075, 5.94], [9.538, 7.519, 11.885], [7.541, 5.536, 7.619], [2.897, 3.779, 6.502], [8.258, 8.333, 16.665], [0.413, 10.182, 5.678], [8.28, 0.438, 8.878], [1.236, 8.601, 12.499], [4.138, 5.215, 8.341], [7.196, 8.347, 6.067], [2.407, 3.822, 11.133], [6.889, 8.157, 11.606], [0.081, 9.982, 10.183], [10.262, 1.0, 10.621], [1.375, 9.252, 9.538], [10.35, 3.816, 11.95], [1.435, 9.415, 7.918], [3.192, 10.084, 6.03], [8.231, 4.339, 5.378], [9.738, 1.294, 12.111], [5.116, 2.912, 7.804], [6.744, 0.899, 8.593], [8.41, 6.796, 9.773], [7.1, 5.345, 6.06], [7.702, 2.66, 7.105], [7.386, 6.855, 8.563], [2.763, 9.772, 10.163], [7.171, 6.848, 5.379], [2.289, 2.694, 9.985], [4.998, 5.764, 9.72], [1.125, 8.532, 14.144], [7.752, 3.19, 11.851], [4.083, 0.12, 9.742], [8.097, 7.09, 11.335], [6.788, 9.797, 11.27], [1.708, 10.411, 6.662], [7.702, 8.119, 7.596], [9.097, 1.572, 5.289], [6.682, 4.443, 11.773], [5.514, 4.475, 12.818], [4.488, 10.1, 8.259], [6.295, 1.896, 7.402], [1.084, 7.713, 10.018], [1.382, 9.962, 14.833], [5.653, 8.899, 6.085], [4.717, 10.113, 6.65], [10.487, 3.394, 6.592], [3.6, 1.727, 9.757], [9.131, 2.197, 15.599], [4.045, 6.311, 10.844], [5.171, 5.653, 23.602], [1.501, 5.78, 19.966], [1.506, 2.335, 17.703], [6.61, 9.156, 22.075], [5.088, 2.216, 17.182], [4.209, 9.272, 19.441], [4.239, 1.287, 18.834], [2.669, 0.134, 19.509], [7.909, 7.546, 18.63], [7.788, 5.857, 17.167], [8.867, 3.44, 18.984], [10.052, 5.535, 15.76], [2.729, 5.655, 23.551], [1.359, 2.156, 22.07], [10.422, 9.155, 23.602], [5.495, 0.406, 21.784], [4.273, 5.47, 15.324], [2.907, 4.583, 19.417], [4.252, 5.526, 20.404], [10.744, 7.406, 21.787], [5.894, 0.17, 19.333], [5.496, 7.404, 21.789], [6.306, 0.543, 17.483], [10.745, 3.906, 21.786], [4.849, 7.218, 19.566], [2.729, 2.156, 23.543], [8.612, 0.678, 15.59], [9.275, 3.904, 23.179], [6.612, 2.155, 22.08], [9.48, 4.657, 17.527], [10.422, 5.655, 23.602], [0.527, 7.499, 19.215], [1.163, 7.661, 17.4], [5.495, 3.904, 21.788], [2.771, 0.403, 21.588], [10.672, 2.062, 16.206], [1.36, 5.656, 22.076], [2.729, 9.159, 23.549], [4.023, 3.903, 23.176], [7.98, 2.158, 23.558], [8.023, 3.901, 21.595], [9.457, 6.209, 18.938], [7.147, 3.912, 19.529], [8.591, 6.853, 15.41], [8.023, 0.411, 21.595], [8.343, 3.295, 16.428], [8.022, 7.405, 21.594], [5.17, 9.154, 23.599], [4.023, 0.404, 23.174], [0.978, 4.305, 17.859], [6.609, 5.654, 22.078], [9.481, 8.787, 18.895], [4.024, 7.404, 23.177], [7.98, 9.159, 23.549], [4.98, 8.765, 14.496], [2.773, 3.907, 21.59], [3.736, 5.963, 18.03], [9.274, 7.405, 23.178], [10.423, 2.154, 23.599], [10.744, 0.405, 21.784], [6.504, 2.076, 19.952], [5.838, 7.458, 17.798], [5.17, 2.153, 23.602], [3.219, 3.14, 17.222], [1.889, 4.022, 13.756], [5.695, 5.794, 16.673], [7.98, 5.656, 23.551], [1.792, 2.205, 19.708], [6.711, 5.947, 19.829], [2.772, 7.405, 21.593], [1.36, 9.155, 22.074], [9.276, 0.405, 23.178], [1.179, 1.638, 14.064], [3.258, 9.146, 15.976], [2.023, 5.687, 16.024], [9.268, 2.785, 14.08], [4.734, 6.83, 13.382], [4.973, 1.711, 15.339], [1.771, 0.307, 17.713], [5.919, 3.976, 17.766], [1.225, 5.979, 11.916], [10.232, 9.727, 16.692], [2.179, 5.767, 9.622], [10.106, 8.098, 14.64], [1.454, 9.135, 19.997], [6.683, 8.856, 19.856], [4.142, 3.409, 14.075], [6.423, 10.382, 14.835]]}, "run_times": ["melt and quench of 2 cells with the learned potential PET-MAD, 64 runs (160 atoms): 2,275 to 6,032 s each on 4 vCPUs (AMD EPYC, Intel Xeon).", "r²SCAN relaxation, 125 runs (160 atoms): 146 to 963 s each on 16 vCPUs (AMD EPYC, Intel Xeon).", "HSE06 single point, 4 runs (160 atoms): 442 to 851 s each on 16 vCPUs (AMD EPYC, Intel Xeon)."]}